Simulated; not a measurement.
{"formula": "K6PbO5", "space_group": "I4mm", "property": "spin–orbit splittings at the band edges", "method": {"name": "r²SCAN with spin–orbit coupling", "program": "dft", "known_error": "In our tests on 11 semiconductors with no atom heavier than tellurium, r²SCAN's split-off energies were typically 5% under the measured ones (in Carrier and Wei, arXiv:cond-mat/0403409), while its gaps are usually too narrow, and its spin splittings have had only one test against measurement (Sakano et al., arXiv:1205.3005)."}, "notes": ["The bands, and so the gap, were made self-consistent with spin–orbit coupling, with no atom moved.", "Coordinates of k are in the reciprocal axes of the conventional cell.", "The remaining notes are on the crystal's structure and ground state.", "The gap in r²SCAN is typically 20 to 30% too narrow, by our tests."], "caution": "The crystal's structure or ground state is in some doubt; see the notes after the results.", "values": {"r²SCAN_gap_without_the_coupling_eV": 1.94, "r²SCAN_gap_with_the_coupling_eV": 1.95, "valence_top_at": "zone-boundary point k = (0.5, 0.5, 0)", "conduction_bottom_at": "Γ", "valence_spin_splitting_meV": 0, "valence_spin_splitting_coefficient_α_eV_Å": "under 0.05", "conduction_spin_splitting_meV": 0, "conduction_spin_splitting_coefficient_α_eV_Å": "under 0.05"}, "structure": {"cell": {"a": 8.473, "c": 6.233}, "sites": [["K", "4b", 0, 0.5, 0], ["K", "8c", 0.1975, 0.1975, 0.122], ["Pb", "2a", 0, 0, 0.679], ["O", "2a", 0, 0, 0.3393], ["O", "8d", 0.2542, 0, 0.7685]], "relaxed_in": "r²SCAN", "starting_structure": "a calculated one from the Open Quantum Materials Database"}, "ground_state": {"method": "r²SCAN", "program": "dft", "energy_above_hull_meV_per_atom": 38, "magnetic_order": "none"}, "notes_on_the_results": {"notes": ["Without the coupling, neither edge is a threefold level that lies clear of the other bands, so no split-off energy is given.", "Spins at the valence edge: the band's two branches lie within 1 meV of each other. Near the zone-boundary point k = (0.5, 0.5, 0) they have no splitting that is linear in k, or one with a coefficient under 0.05 eV Å.", "Spins at the conduction edge: the band's two branches lie within 1 meV of each other. Near Γ they have no splitting that is linear in k, or one with a coefficient under 0.05 eV Å. The fit gives about 0.033, which is too small to be resolved here.", "The remaining notes are on the crystal's structure and ground state.", "Another structure of this formula, one built by analogy with a form of Na₆PbO₅, in space group Cmcm, lies 8 meV per atom below the crystal."]}, "run_times": {"this_property": ["r²SCAN+SOC single point with band energies (12 atoms, 45 k-points, with a search for the band edges over many further k-points): 25 s on 16 vCPUs (Intel Xeon)."]}}